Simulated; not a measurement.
{"formula": "RbNpO2(CO3)", "space_group": "Pmn2_1", "property": "orbital make-up of the electronic states", "method": {"name": "r²SCAN+U (U = 1 eV on Np), with Löwdin's projections of the states", "program": "dft", "known_error": "We haven't tested it with a U on an f shell, and without a U another choice of orbitals often changes a share by 10 to 60% of itself, and typically moves a centre by 0.1 eV, or by 0.3 for an early metal's d and 0.7 for a metal's p."}, "notes": ["The DFT code projects the states on free atoms' orbitals, made orthogonal by Löwdin's method, and our own script averages over energy, so counts and shares are approximate.", "A shell's centre is the mean energy of the middle 80% of its filled states, over all its element's atoms, and its marks are the means around their 10% and 90% points. Its count includes its share of the bonds, so a formally empty shell has one too.", "What a shell has below the lowest energy that is counted, as in the 2s bands of N, O and F, is left out, so its count can be short.", "Energies are from the valence-band top, and states are counted down to −12 eV, or −17 for Rb 4p. A shell may have gaps between its marks, so its centre is a mean and needn't be a level. Weight in a distant band can pull a mark far out, and the centre too.", "The U lowers the filled states of the shell that it acts on and raises the empty ones, so these figures depend on its size.", "In reality the 5f states of Np are much changed by spin–orbit coupling and by correlation, which are left out, so their figures are only a rough guide.", "The shares of the highest filled and the lowest empty state are means over any states that are degenerate with them. Those within 0.3 eV can differ, since a flatter band nearby can outweigh that state.", "The rest of the states lies in shells that aren't named, such as most elements' outer s, or in no orbital, as between the atoms. Most metals' empty p shells aren't projected on, so their neighbours' counts and shares take in part of that weight.", "The d shell of Np is wide enough to take in part of the neighbours' states, so its weight in the filled states can be too high.", "These states are calculated without spin–orbit coupling, which would split Rb 4p.", "The remaining notes are on the crystal's structure and ground state.", "The ground state's moments on neptunium are the spins alone, without the orbital moments that spin–orbit coupling brings. The real moments on neptunium, and their order, may be quite different, or they may vanish.", "r²SCAN+U can choose the wrong magnetic order, or give one to a crystal that really has none."], "caution": "The crystal's structure or ground state is in some doubt; see the notes after the results.", "values": {"filled_shells": {"Rb 4p": {"electrons_per_atom": 6.0, "centre_eV": -10.14, "lower_mark_eV": -10.2, "upper_mark_eV": -10.0}, "Np 6d": {"electrons_per_atom": 1.5, "centre_eV": -4.29, "lower_mark_eV": -8.1, "upper_mark_eV": -2.8}, "Np 5f": {"electrons_per_atom": 3.9, "centre_eV": -1.22, "lower_mark_eV": -3.1, "upper_mark_eV": -0.1}, "C 2p": {"electrons_per_atom": 1.4, "centre_eV": -7.21, "lower_mark_eV": -7.9, "upper_mark_eV": -6.7}, "O 2p": {"electrons_per_atom": 4.6, "centre_eV": -3.79, "lower_mark_eV": -7.8, "upper_mark_eV": -2.2}}, "shares_within_0.3_eV_of_the_valence_band_top_percent": {"Np 5f": 95, "O 2p": 4}, "shares_within_0.3_eV_of_the_conduction_band_bottom_percent": {"Np 5f": 98, "O 2p": 1}, "shares_of_the_highest_filled_state_percent": {"Np 5f": 86, "O 2p": 13}, "shares_of_the_lowest_empty_state_percent": {"Np 5f": 98, "O 2p": 1, "C 2p": 1, "the rest": 1}, "other_spins_edge_below_the_valence_band_top_eV": 1.24, "other_spins_edge_above_the_conduction_band_bottom_eV": 0.28, "top_and_bottom_have_opposite_spins": false}, "structure": {"cell": {"a": 4.937, "b": 4.413, "c": 13.061}, "sites": [["Rb", "2a", 0, 0.1143, 0], ["Np", "2a", 0, 0.6292, 0.275], ["C", "2a", 0, 0.7485, 0.7769], ["O", "2a", 0, 0.4568, 0.7882], ["O", "2a", 0, 0.6124, 0.135], ["O", "2a", 0, 0.6476, 0.4149], ["O", "4b", 0.2305, 0.8793, 0.7724]], "relaxed_in": "r²SCAN+U (U = 1 eV on Np)", "starting_structure": "a guess, made by putting other elements into another crystal's structure, and relaxing or resizing it with learned potentials"}, "ground_state": {"method": "r²SCAN+U", "program": "dft", "energy_above_hull_meV_per_atom": 0, "magnetic_order": "ferromagnetic", "kind_of_order_is_decided_in_this_method": false}, "notes_on_the_results": {"notes": ["The highest energy at which Rb 4p holds most of the states is −10.01 eV, and the next band begins 0.15 eV above that.", "The remaining notes are on the crystal's structure and ground state.", "The magnetic order is undecided, since the lowest states are too close to rank with confidence.", "The electrons with a U may settle in several states, and this is the lowest that a search found in this cell."]}, "run_times": {"this_property": ["r²SCAN+U single point with density of states (16 atoms, 90 k-points, 715-point k-mesh for the density of states, spin-polarised): 2.6 min on 16 vCPUs (Intel Xeon)."]}}